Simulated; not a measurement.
{"formula": "SrMg3Au", "space_group": "P2_1/m", "property": "electric field gradients and quadrupole couplings", "method": {"name": "r²SCAN", "program": "dft", "known_error": "These runs use's own PAW data, which differ from the ground state's."}, "notes": ["The gradients are for atoms at rest. Vzz is the tensor's principal value of largest size. A coupling is the size of eQVzz/h, for the isotope's tabulated quadrupole moment Q (Stone, IAEA, INDC(NDS)-0833, 2021). A site's number counts its element's sites in the structure's order.", "Spin–orbit coupling is left out, which can move the gradients at and beside Au. In our tests it moved some heavy elements' by next to nothing, and Bi's in Bi₂Se₃ by over half."], "caution": "Some of these results are doubtful; see the notes after them.", "structure": {"cell": {"a": 5.935, "b": 6.188, "c": 7.567, "beta": 112.84}, "sites": [["Sr", "2e", 0.0735, 0.25, 0.369], ["Mg", "2e", 0.0499, 0.25, 0.883], ["Mg", "4f", 0.4736, 0.5055, 0.1994], ["Au", "2e", 0.6603, 0.25, 0.5361]], "relaxed_in": "r²SCAN", "starting_structure": "a calculated one from the Alexandria database"}, "values": {"sites": {"Sr": {"Vzz_1e21_V_per_m2": -3.45, "asymmetry": 0.48, "isotope": "87Sr", "quadrupole_coupling_size_MHz": 25.4, "highest_NQR_line_MHz": 4.16}, "Mg1": {"Vzz_1e21_V_per_m2": -1.38, "asymmetry": 0.14, "isotope": "25Mg", "quadrupole_coupling_size_MHz": 6.64, "highest_NQR_line_MHz": 1.99}, "Mg2": {"Vzz_1e21_V_per_m2": 0.75, "asymmetry": 0.31, "isotope": "25Mg", "quadrupole_coupling_size_MHz": 3.6, "highest_NQR_line_MHz": 1.06}, "Au": {"Vzz_1e21_V_per_m2": -18.5, "asymmetry": 0.81, "Vzz_axis": "at 30° to its shortest bond (to Mg)", "isotope": "197Au", "quadrupole_coupling_size_MHz": 244, "highest_NQR_line_MHz": 135}}}, "ground_state": {"method": "r²SCAN", "program": "dft", "energy_above_hull_meV_per_atom": 63, "magnetic_order": "none"}, "notes_on_the_results": {"notes": ["By Löwdin's projections in the DFT code, Au's d orbitals hold 9.77 electrons, and dxy + dx²−y² − (dxz + dyz)/2 − dz² is 0.00, with z along the axis of Vzz. These counts move charge from anions to cations, so they compare only between sites with like neighbours, and to about 0.03 electron. A positive imbalance makes Vzz more positive, but uneven p orbitals, which aren't counted, often outweigh it.", "The gradient at Au is less sure than the known error says. Those of linear gold(I) were 11 to 38% too small, and those of square-planar gold(III) up to 1.9 mm/s off, most of all where the measured one is near zero.", "At Sr, Mg1 and Mg2, a coarser mesh of k-points may change the gradient by up to a quarter, or by 0.04 × 10²¹ V/m² where it is small.", "Where the asymmetry is near 1, Vzz's sign and axis say little."]}, "run_times": {"this_property": ["r²SCAN single point with electric field gradients (10 atoms, 1,512 k-points): 42 s on 16 vCPUs (Intel Xeon).", "r²SCAN single point with electric field gradients on a coarser k-mesh as a check (10 atoms, 756 k-points): 2.7 min on 4 vCPUs (Intel Xeon).", "r²SCAN single point (10 atoms, 336 k-points): 14 s on 16 vCPUs (AMD EPYC).", "Together these used 26 vCPU-minutes."]}}